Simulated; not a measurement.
{"formula": "Cu3Ga3Te4Se2", "space_group": "C2", "property": "refractive index and optical absorption", "method": {"name": "r²SCAN+rVV10 by independent particles, moved to HSE06's gap, without excitons, local fields, phonons or spin–orbit coupling", "program": "dft", "known_error": "In our tests on 54 crystals with direct gaps over 1.2 eV, it missed the refractive index measured below the gap by 3% on average, while Abbe numbers were about a quarter too high, and absorption near the edge was often only half the measured."}, "notes": ["The onsets share the error of HSE06's gap. In our tests on 80 compounds of Cu or Ag, HSE06 missed the measured gap by 0.35 eV on average, and was usually too narrow.", "The remaining notes are on the crystal's structure and ground state.", "r²SCAN+rVV10 puts Cu's and Ag's filled d levels too high, so such a compound's gap is typically 0.6 to 1.1 eV too narrow, and can close.", "With spin–orbit coupling a gap in r²SCAN+rVV10 is usually too narrow, so it needn't be nearer the real one than the gap without."], "caution": "Some of these results are doubtful; see the notes after them.", "values": {"refractive_index_at_long_wavelengths": 3.1, "electronic_permittivity": 9.62, "refractive_index_at_589_nm": 3.72, "refractive_index_at_589_nm_by_polarisation": {"at 46° from a": 3.69, "along b": 3.71, "at 37° from c": 3.77}, "birefringence_at_long_wavelengths": 0.037, "birefringence_at_589_nm": 0.09, "abbe_number": null, "onset_of_direct_absorption_at_1_per_μm_eV": 1.37, "onset_above_band_gap_eV": 0.06, "onset_of_direct_absorption_at_10_per_μm_eV": 2.26, "direct_absorption_at_589_nm_per_μm": 7.2, "efficiency_of_an_ideal_solar_cell_0.5_μm_thick_by_direct_absorption_percent": 31.2}, "structure": {"cell": {"a": 35.382, "b": 5.875, "c": 5.86, "beta": 99.27}, "sites": [["Cu", "4c", 0.0363, 0, 0.2854], ["Cu", "4c", 0.1253, 0.5145, 0.3844], ["Cu", "4c", 0.2057, 0.5201, 0.9399], ["Ga", "4c", 0.0385, 0.498, 0.7887], ["Ga", "4c", 0.1246, 0.9961, 0.865], ["Ga", "4c", 0.2066, 0.9907, 0.4686], ["Te", "4c", 0.0812, 0.2501, 0.5629], ["Te", "4c", 0.0811, 0.7529, 0.0913], ["Te", "4c", 0.1663, 0.2633, 0.1652], ["Te", "4c", 0.2499, 0.2538, 0.7637], ["Se", "2a", 0, 0.2501, 0], ["Se", "2b", 0, 0.7478, 0.5], ["Se", "4c", 0.1649, 0.7494, 0.6637]], "relaxed_in": "r²SCAN+rVV10", "starting_structure": "a calculated one from the Materials Project"}, "ground_state": {"method": "r²SCAN+rVV10", "program": "dft", "energy_above_hull_meV_per_atom": 17, "magnetic_order": "none"}, "notes_on_the_results": {"notes": ["Every transition is moved up by 0.67 eV, which makes the least direct gap 1.31 eV, as in HSE06. That is also its band gap.", "The transition across r²SCAN+rVV10's least direct gap, at Γ, is allowed: its Kane energy 2|p|²/m is 2.48 eV, as a mean over polarisations. Another strong transition lies only 0.05 eV higher, and isn't counted.", "The polarisations' onsets lie close together: their spread, from where one reaches 1 per μm to where all do, is 0.07 eV.", "Up to 8 eV, the mean ε₂, smoothed by 0.1 eV, has peaks of 10 at 2.6 eV, 9.7 at 4.6 eV and 12 at 5.4 eV.", "Light of 589 nm lies above the direct gap, so the index there is the real part of a complex one, which we haven't tested and which can change fast with the wavelength. The mean index rises by 0.2229 from 656 to 486 nm, for an Abbe number of 12.2, which doesn't count, since the crystal absorbs at or near those wavelengths.", "Sunlight (AM1.5G) offers 35.6 mA/cm² above the band gap of 1.31 eV, of which a film 500 nm thick on a mirror, with no reflection at its front, absorbs 33.4. With only the radiative loss of a perfect absorber with that gap, a film's efficiency would be 31.2%. That is as uncertain as the absorption near the edge.", "The shift exceeds the gap that it corrects, so the strength of the absorption near the edge is uncertain.", "Spin–orbit coupling, which is left out, narrows the least direct gap by 0.20 eV, and may move the onsets by as much. The absorption at 589 nm could then be much stronger.", "The remaining notes are on the crystal's structure and ground state.", "The ground state's band edges weren't searched for again with spin–orbit coupling, so its gap with that may be too wide."]}, "run_times": {"this_property": ["HSE06 single point with band energies (24 atoms, 25 k-points, bands at 2 k-points): 66 s on 32 vCPUs (AMD EPYC).", "r²SCAN+rVV10 single point with independent-particle optics (24 atoms, 60 k-points, 301 bands, k·p interpolation between the k-points): 1.8 min on 16 vCPUs (AMD EPYC).", "r²SCAN+rVV10 single point with independent-particle optics (24 atoms, 60 k-points, 1 k-point for the optics, 36 empty bands): 75 s on 16 vCPUs (AMD EPYC).", "Together these used 84 vCPU-minutes."]}}